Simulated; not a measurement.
{"material": "amorphous SiO₂/largely crystalline HfO₂ with an oxide layer of 75% Ge and 25% Po", "family": "dipole layers between amorphous silica and largely crystalline hafnia", "design": {"dopant": "Po", "codopant": "Ge", "share": 75}, "added_cations_1e14_per_cm2": {"Ge": 5.44, "Po": 1.81}, "method": "Learned potentials made this structure. NEP89 quenched the two films, and PET-MAD relaxed them, and then, with every mass set to 25 u, melted the middle of the stack at 5000 K, held it at 3200 K for 4.5 ps, cooled it to 1400 K in 9 ps and then to 100 K, and relaxed it. r²SCAN at 500 eV (PAW, Γ point, dipole correction) then relaxed it for up to 12 steps, towards 0.12 eV/Å. Atoms tagged 0 stayed where the potentials put them, and those tagged 2 moved as one body. The undoped stacks' and crystalline oxides' values were calculated beforehand in the DFT code, with the same PAW files. A threshold shift is the vacuum step of a blank, which is the same stack with a layer of HfO₂, less this stack's.", "check_against_measurements": "This method missed its check: for six elements, differences between mean shifts were 0.32 V off, where 0.25 was allowed and predicting no change gives 0.44. That supports a large change's direction, and not its size. The other quantities are unchecked. No measured shift was compared for Ge. No measured shift was compared for Po.", "limits": "There is no silicon channel, gate metal or fixed charge, and the layer was put at the interface by hand. The potentials have no explicit long-range electrostatics. PET-MAD's energies favour large dipoles more than r²SCAN's do, so it probably exaggerates differences between layers. The slab's free faces can set its gap. The melt's height is fixed by an assumed volume for each oxide, which the added thickness mostly repeats.", "note": "This is one small glass. Its step scatters from glass to glass by 0.6 to 1.2 V, depending on the layer, so only the mean of many is a prediction. A state's shares are as the DFT code divides it among the atoms, and another division would give other shares.", "zero_of_the_shifts": "The blank only adds HfO₂ to HfO₂, which should shift nothing, yet its vacuum step lies 0.26 ± 0.05 V from that of the stack with no layer, for an unknown cause. So the zero of these shifts is unsure by about that much, and those from the blank were mostly more negative than the measured ones.", "threshold_shift_of_all_cells_V": {"mean": -0.609, "standard_error": 0.074, "cells": 126, "mean_from_the_stack_with_no_layer": -0.348}, "r2SCAN": {"vacuum_step_hafnia_less_silica_eV": -1.373, "slab_gap_eV": 3.524, "highest_filled_state_shares": {"Si": 0.0, "O": 0.93, "Hf": 0.06, "Po": 0.0, "Ge": 0.0}, "lowest_empty_state_shares": {"Si": 0.01, "O": 0.47, "Hf": 0.05, "Po": 0.39, "Ge": 0.09}, "threshold_shift_V": -0.559, "largest_force_left_eV_per_angstrom": 0.047, "dopants": {"Ge": {"effective_coordination_number": 4.09, "oxygen_bond_angstrom": 1.759, "share_of_its_oxygens_on_Si": 0.25, "share_of_its_oxygens_on_Hf": 0.58}, "Po": {"effective_coordination_number": 3.92, "oxygen_bond_angstrom": 2.084, "share_of_its_oxygens_on_Si": 0.0, "share_of_its_oxygens_on_Hf": 0.38}}, "Si_O_Si_bridges": 44, "oxygens_on_one_Si": 8, "O_O_bonds": 0}, "structure_from_the_learned_potentials": {"cell_angstrom": [10.5, 10.5, 29.0], "elements": "Si O O O O Si Si O O O Si O Si O O Si Si O Si Si O O O O O O O Si O O Si O O O O O O O Si O Si Si O O Si O Si O O O O Si O O O O Si O O O Si O O Si O O Si O O Si Si Si O Hf Hf O O O O O O O O Hf O Hf O O O O O Hf O Hf O Hf O O O O O Hf Hf O O Hf Hf O O O O O Hf Hf O O O O Hf Hf O O O O Hf Hf O O O O Hf Hf O O Hf Hf O Hf Hf O O O Hf O O Po O Po Ge Ge O Ge O O O O O O O Ge O O O O Ge O O Ge", "tags": "000001011011011100101010101100101100001101100101011011011110000110100100221222121111112221212121122121112212111222111122122112111222222112212211111111111111111111111111", "positions_angstrom": [[2.89, 8.423, 5.68], [7.888, 6.806, 6.028], [8.286, 2.009, 7.006], [9.665, 8.575, 5.532], [4.387, 8.602, 5.104], [9.049, 2.832, 11.458], [6.776, 9.222, 8.561], [4.209, 3.529, 9.534], [1.173, 4.856, 13.007], [8.072, 8.752, 7.697], [8.98, 8.808, 14.114], [0.157, 5.478, 10.492], [1.938, 3.24, 6.747], [7.315, 0.057, 9.341], [7.627, 5.464, 13.038], [9.134, 5.385, 9.851], [1.843, 8.073, 8.221], [3.144, 2.26, 6.267], [7.779, 6.805, 12.16], [1.388, 6.0, 6.222], [5.929, 1.976, 10.452], [4.971, 0.527, 5.514], [4.037, 8.523, 11.478], [1.742, 9.541, 5.322], [8.553, 3.933, 10.352], [8.966, 5.626, 8.216], [8.268, 6.516, 10.635], [8.626, 4.6, 13.981], [0.643, 9.047, 7.68], [0.4, 2.81, 6.443], [0.588, 1.206, 9.957], [2.182, 4.626, 5.984], [1.446, 8.316, 12.299], [9.692, 5.444, 14.821], [7.006, 9.18, 5.269], [5.868, 2.868, 5.959], [1.496, 6.551, 7.753], [10.315, 5.756, 5.924], [2.576, 7.876, 11.233], [6.073, 8.314, 9.7], [8.16, 8.385, 6.103], [6.923, 0.743, 10.757], [8.13, 1.485, 11.528], [10.125, 0.452, 6.052], [8.85, 5.644, 6.593], [2.203, 1.488, 9.817], [0.329, 9.528, 6.142], [2.118, 8.303, 9.749], [4.987, 1.571, 8.018], [10.491, 2.353, 10.936], [9.804, 10.038, 13.414], [9.874, 1.693, 7.024], [0.391, 10.327, 10.776], [6.177, 10.108, 11.643], [2.157, 7.042, 5.244], [6.329, 7.502, 12.151], [5.626, 8.619, 11.241], [2.172, 3.787, 10.973], [8.859, 7.731, 12.908], [5.635, 9.435, 7.434], [4.702, 1.822, 6.426], [6.578, 3.609, 8.32], [3.113, 8.473, 7.297], [1.461, 5.136, 11.423], [7.566, 9.25, 14.731], [1.97, 3.516, 8.332], [2.684, 3.045, 9.677], [10.328, 1.296, 8.509], [8.047, 4.34, 6.129], [5.485, 2.687, 9.086], [7.188, 3.207, 6.85], [5.518, 9.542, 5.821], [3.486, 2.151, 22.068], [10.485, 0.68, 23.461], [0.523, 6.338, 16.062], [6.982, 2.15, 22.072], [5.231, 4.638, 23.838], [5.237, 7.079, 23.889], [5.262, 9.031, 20.312], [5.238, 9.887, 23.834], [8.808, 8.557, 20.346], [9.17, 3.449, 12.947], [6.491, 4.822, 18.331], [3.232, 5.555, 19.966], [7.874, 2.782, 17.757], [0.003, 0.763, 19.902], [10.483, 4.678, 21.881], [10.48, 7.402, 22.076], [10.491, 9.929, 21.877], [5.072, 6.11, 20.327], [1.738, 9.884, 23.832], [3.281, 2.152, 19.141], [3.483, 4.679, 21.882], [3.401, 9.487, 19.719], [10.484, 2.153, 22.075], [7.144, 2.188, 19.439], [1.677, 8.552, 20.346], [3.484, 7.399, 22.078], [8.732, 4.638, 23.836], [9.128, 6.001, 19.74], [6.988, 7.398, 22.069], [0.762, 3.041, 16.805], [10.417, 4.398, 19.634], [0.058, 9.725, 18.701], [1.738, 1.826, 23.884], [3.486, 0.68, 23.459], [6.611, 9.997, 16.341], [8.73, 7.082, 23.896], [1.937, 3.619, 20.215], [6.932, 1.357, 15.51], [8.427, 0.726, 20.029], [3.49, 9.924, 21.877], [6.984, 5.932, 23.465], [8.732, 3.268, 22.363], [8.342, 9.559, 17.278], [4.868, 8.961, 16.367], [3.938, 0.384, 18.529], [7.57, 3.907, 15.049], [6.983, 0.682, 23.463], [8.733, 8.518, 22.36], [3.429, 7.679, 18.56], [1.731, 4.634, 23.837], [8.738, 9.891, 23.829], [5.205, 2.628, 20.056], [7.133, 9.496, 19.595], [1.733, 8.515, 22.36], [0.534, 0.024, 16.226], [2.021, 0.84, 20.105], [2.034, 0.269, 13.262], [5.232, 1.831, 23.891], [5.233, 3.27, 22.363], [5.237, 8.516, 22.362], [1.728, 7.076, 23.89], [6.984, 9.928, 21.88], [10.479, 5.93, 23.466], [6.985, 6.073, 19.773], [0.181, 4.842, 17.595], [1.735, 3.268, 22.361], [3.481, 5.93, 23.468], [6.913, 7.698, 18.753], [8.732, 1.831, 23.89], [6.985, 4.676, 21.881], [10.477, 7.658, 19.622], [2.27, 7.433, 15.99], [1.618, 2.354, 14.802], [5.404, 2.758, 14.356], [2.464, 2.125, 17.285], [2.433, 0.488, 15.303], [2.145, 3.941, 14.149], [0.748, 9.918, 12.454], [2.599, 6.274, 11.29], [8.089, 2.553, 16.098], [1.264, 6.059, 19.808], [1.749, 4.675, 15.692], [0.093, 2.412, 18.706], [5.085, 3.324, 16.288], [9.738, 2.406, 15.727], [9.937, 8.191, 15.32], [8.665, 3.396, 20.289], [10.055, 9.26, 16.954], [4.777, 6.178, 16.422], [4.416, 1.065, 14.645], [10.431, 7.559, 17.603], [3.791, 3.889, 13.642], [3.817, 7.613, 16.828], [3.697, 4.376, 18.412], [6.505, 0.436, 18.313], [5.072, 4.739, 17.333]]}, "structure_after_r2SCAN": {"cell_angstrom": [10.5, 10.5, 29.0], "elements": "Si O O O O Si Si O O O Si O Si O O Si Si O Si Si O O O O O O O Si O O Si O O O O O O O Si O Si Si O O Si O Si O O O O Si O O O O Si O O O Si O O Si O O Si O O Si Si Si O Hf Hf O O O O O O O O Hf O Hf O O O O O Hf O Hf O Hf O O O O O Hf Hf O O Hf Hf O O O O O Hf Hf O O O O Hf Hf O O O O Hf Hf O O O O Hf Hf O O Hf Hf O Hf Hf O O O Hf O O Po O Po Ge Ge O Ge O O O O O O O Ge O O O O Ge O O Ge", "tags": "000001011011011100101010101100101100001101100101011011011110000110100100221222121111112221212121122121112212111222111122122112111222222112212211111111111111111111111111", "positions_angstrom": [[2.89, 8.423, 5.68], [7.888, 6.806, 6.028], [8.286, 2.009, 7.006], [9.665, 8.575, 5.532], [4.387, 8.602, 5.104], [9.061, 2.817, 11.423], [6.776, 9.222, 8.561], [4.204, 3.521, 9.554], [1.076, 4.974, 12.923], [8.072, 8.752, 7.697], [8.828, 8.838, 13.974], [0.137, 5.549, 10.429], [1.938, 3.24, 6.747], [7.316, 0.057, 9.332], [7.529, 5.426, 12.918], [9.115, 5.388, 9.828], [1.843, 8.073, 8.221], [3.144, 2.26, 6.267], [7.672, 6.783, 12.073], [1.388, 6.0, 6.222], [5.924, 1.968, 10.448], [4.971, 0.527, 5.514], [3.985, 8.603, 11.476], [1.742, 9.541, 5.322], [8.587, 3.913, 10.307], [8.966, 5.626, 8.216], [8.185, 6.492, 10.563], [8.547, 4.613, 13.881], [0.643, 9.047, 7.68], [0.4, 2.81, 6.443], [0.593, 1.191, 9.947], [2.182, 4.626, 5.984], [1.4, 8.325, 12.292], [9.588, 5.477, 14.715], [7.006, 9.18, 5.269], [5.868, 2.868, 5.959], [1.496, 6.551, 7.753], [10.315, 5.756, 5.924], [2.545, 7.917, 11.228], [6.038, 8.334, 9.691], [8.16, 8.385, 6.103], [6.924, 0.738, 10.746], [8.137, 1.481, 11.494], [10.125, 0.452, 6.052], [8.85, 5.644, 6.593], [2.206, 1.492, 9.828], [0.329, 9.528, 6.142], [2.098, 8.337, 9.744], [4.987, 1.571, 8.018], [10.51, 2.326, 10.945], [9.663, 10.051, 13.265], [9.874, 1.693, 7.024], [0.369, 10.298, 10.724], [6.178, 10.108, 11.637], [2.157, 7.042, 5.244], [6.218, 7.467, 12.1], [5.573, 8.643, 11.225], [2.131, 3.832, 10.946], [8.744, 7.728, 12.798], [5.635, 9.435, 7.434], [4.702, 1.822, 6.426], [6.578, 3.609, 8.32], [3.113, 8.473, 7.297], [1.434, 5.203, 11.354], [7.401, 9.275, 14.56], [1.97, 3.516, 8.332], [2.673, 3.05, 9.682], [10.328, 1.296, 8.509], [8.047, 4.34, 6.129], [5.482, 2.688, 9.086], [7.188, 3.207, 6.85], [5.518, 9.542, 5.821], [3.298, 2.33, 21.883], [10.297, 0.859, 23.276], [0.384, 6.465, 15.924], [6.793, 2.329, 21.887], [5.043, 4.817, 23.653], [5.048, 7.258, 23.704], [5.068, 9.196, 20.127], [5.049, 10.066, 23.649], [8.626, 8.721, 20.164], [9.154, 3.46, 12.898], [6.326, 4.945, 18.179], [3.057, 5.737, 19.772], [7.707, 2.917, 17.581], [-0.178, 0.907, 19.746], [10.294, 4.857, 21.696], [10.292, 7.581, 21.89], [10.303, 10.108, 21.692], [4.9, 6.275, 20.15], [1.55, 10.064, 23.647], [3.104, 2.307, 18.987], [3.295, 4.858, 21.697], [3.216, 9.644, 19.53], [10.296, 2.332, 21.89], [6.972, 2.337, 19.259], [1.495, 8.725, 20.164], [3.296, 7.578, 21.893], [8.544, 4.817, 23.651], [8.951, 6.165, 19.56], [6.8, 7.577, 21.884], [0.592, 3.192, 16.66], [10.235, 4.554, 19.467], [-0.11, 9.892, 18.522], [1.55, 2.005, 23.699], [3.298, 0.859, 23.274], [6.466, 10.065, 16.164], [8.542, 7.261, 23.71], [1.764, 3.775, 20.028], [6.801, 1.4, 15.336], [8.251, 0.88, 19.843], [3.302, 10.103, 21.692], [6.796, 6.111, 23.28], [8.544, 3.447, 22.178], [8.211, 9.685, 17.086], [4.667, 9.094, 16.165], [3.732, 0.536, 18.323], [7.482, 3.924, 14.925], [6.795, 0.861, 23.278], [8.545, 8.697, 22.175], [3.254, 7.8, 18.382], [1.543, 4.813, 23.652], [8.55, 10.07, 23.643], [5.021, 2.764, 19.862], [6.943, 9.642, 19.425], [1.545, 8.694, 22.175], [0.474, 0.005, 16.008], [1.844, 0.992, 19.93], [1.926, 0.302, 13.23], [5.044, 2.01, 23.706], [5.045, 3.449, 22.178], [5.049, 8.695, 22.176], [1.54, 7.256, 23.705], [6.796, 10.107, 21.695], [10.291, 6.109, 23.281], [6.806, 6.224, 19.599], [0.014, 4.993, 17.446], [1.546, 3.447, 22.176], [3.293, 6.109, 23.283], [6.723, 7.852, 18.564], [8.544, 2.01, 23.705], [6.797, 4.855, 21.696], [10.298, 7.808, 19.474], [2.12, 7.558, 15.814], [1.474, 2.486, 14.655], [5.267, 2.897, 14.211], [2.279, 2.272, 17.119], [2.332, 0.652, 15.228], [2.046, 4.069, 14.065], [0.673, 9.922, 12.419], [2.6, 6.313, 11.241], [7.964, 2.557, 15.956], [1.08, 6.22, 19.667], [1.65, 4.813, 15.597], [-0.079, 2.568, 18.554], [4.956, 3.444, 16.133], [9.62, 2.366, 15.642], [9.773, 8.242, 15.184], [8.465, 3.564, 20.101], [9.92, 9.364, 16.797], [4.643, 6.307, 16.252], [4.277, 1.227, 14.475], [10.311, 7.687, 17.463], [3.688, 4.051, 13.546], [3.661, 7.728, 16.649], [3.526, 4.532, 18.232], [6.334, 0.55, 18.117], [4.916, 4.864, 17.168]]}, "run_times": ["melt and quench of 2 cells with the learned potential PET-MAD, 64 runs (168 atoms): 3,401 to 5,595 s each on 4 vCPUs (AMD EPYC, Intel Xeon).", "r²SCAN relaxation, 128 runs (168 atoms): 415 to 2,333 s each on 16 vCPUs (AMD EPYC, Intel Xeon).", "HSE06 single point, 4 runs (168 atoms): 967 to 1,011 s each on 16 vCPUs (AMD EPYC)."]}